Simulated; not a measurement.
{"formula": "CuInO2", "space_group": "R-3m", "property": "the electronic and static permittivities, Born charges and optical vibrations at Γ", "method": {"name": "the dielectric response, starting from the crystal as relaxed in r²SCAN", "program": "our DFT code", "run_in": "r²SCAN", "as_run": ["Our DFT code calculated the response to a field and the vibrations at Γ by perturbation theory in r²SCAN, for the relaxed crystal."], "by_quantity": ["birefringence: r²SCAN, of the electrons alone, at long wavelengths; in size", "refractive index: r²SCAN, of the electrons alone, at long wavelengths"], "in_general": "Perturbation theory gives the electronic permittivity and, except in most magnets, the Born charges. Where it can't take the ground state's functional, another stands in. Harmonic vibrations give the ions' part. Against measurements, r²SCAN's electronic permittivity was typically 5% off (HSE06's 2%), at worst 31% high or 66% low, and the top frequency 3%. Across 120 crystals, r²SCAN's static permittivity was typically 4% off below 20, and 21% above. Our DFT code gives the electrons' response and force constants. A repeat uses VASP. Our own scripts take slopes where runs give only forces or Berry phases, impose symmetry and sum rules, find the modes, and apply Gonze and Lee's formulas.", "caveats": ["In our tests r²SCAN's ε∞ was 7% above measurement in GaAs, but 29% in Cu₂O, whose band edge has d states."]}, "notes": ["Our DFT code calculated the response to a field and the vibrations at Γ by perturbation theory in r²SCAN, for the relaxed crystal."], "caution": "Some of these results are doubtful; see the notes after them.", "values": {"electronic_permittivity": 4.99, "static_permittivity": 8.2, "refractive_index": 2.234, "birefringence": 0.203, "lowest_optical_vibration_at_Γ_in_cm⁻¹": 128, "highest_vibration_at_Γ_without_the_longitudinal_shift_in_cm⁻¹": 671, "highest_vibration_at_Γ_with_the_longitudinal_shift_in_cm⁻¹": 715}, "structure": {"cell": {"a": 3.307, "c": 17.317}, "sites": [["Cu", "3a", 0, 0, 0], ["In", "3b", 0, 0, 0.5], ["O", "6c", 0, 0, 0.1056]], "relaxed_in": "r²SCAN", "starting_structure": "a measured one from the Crystallography Open Database"}, "notes_on_the_results": {"notes": ["Electronic permittivity ε∞, with the ions held: 5.29 in the plane of a and b and 4.39 along c, with a mean of 4.99. Well below the gap and above the vibrations, the mean gives a refractive index of 2.234, and the birefringence is 0.203, with the lower index for a field along c. In r²SCAN, whose gaps are usually too narrow, the least direct gap is only 1.18 eV, so the index and the figures that follow from it may be too large. In our tests r²SCAN's ε∞ was 7% above measurement in GaAs, but 29% in Cu₂O, whose band edge has d states.", "Born charges in e, as means over directions: Cu +0.68 (principal values +0.25, +0.25 and +1.54), In +3.26 (principal values +2.78, +3.51 and +3.51), O −1.97.", "Static permittivity, with the ions free and the cell held: 9.00 in the plane of a and b and 6.66 along c, with a mean of 8.22. Of the 3.23 that the ions add to the mean, 2.26 comes from the vibration at 379 cm⁻¹ (kinetic energy 83% O and 15% In), 0.49 from that at 616 cm⁻¹ (77% O and 22% Cu) and 0.26 from that at 271 cm⁻¹ (48% Cu and 44% In). The lowest vibration that adds 0.1 or more is at 128 cm⁻¹ (68% Cu and 30% In), and adds 0.21. The polar vibrations' mean frequency, weighted by what each adds and taken over inverse squares, is 309 cm⁻¹.", "Optical vibrations at Γ, without the longitudinal shift, in cm⁻¹: 128* (×2), 271*, 346 (×2), 379* (×2), 616*, 671. Those marked * are infrared-active. The lowest one's kinetic energy is 68% Cu and 30% In, and the highest one's 100% O. With the field that a long polar wave brings, the highest frequency in any direction is 715 cm⁻¹, and that vibration's kinetic energy is 81% O and 16% Cu."], "on_the_method": {"caveats": ["In r²SCAN, whose gaps are usually too narrow, the least direct gap is only 1.18 eV, so the index and the figures that follow from it may be too large."]}}, "run_times": {"this_calculation": ["Our DFT code, r²SCAN DFPT Γ-point phonons, permittivity and Born charges with their ground state (4 atoms, 500 k-points, 600-point k-mesh for the field's response in a reduced basis, 1,176-point k-mesh for the sum of the electric susceptibility): 2.3 min on 16 vCPUs (Intel Xeon)."]}}